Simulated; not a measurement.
{"step": "Si–H + H′₂ → Si–H′ + HH′", "site": "a dangling bond on Si, backed by three N", "place": "1.0 Å into the amorphous Si₃N₄ from interface 2, the N face, (000-1), of Al₀.₂₅Ga₀.₇₅N under Si₃N₄", "stack": "Si₃N₄ on the polar faces of Al₀.₂₅Ga₀.₇₅N", "series": ["a molecule that takes the H off one passivated site (at H168, a dangling bond on Si, backed by three N) in a stack of Si₃N₄ on the polar faces of Al₀.₂₅Ga₀.₇₅N, by the molecule", "the step X–H + H′₂ → X–H′ + HH′ (X is the site's own atom), at the dangling bonds in a stack of Si₃N₄ on the polar faces of Al₀.₂₅Ga₀.₇₅N", "X–H + H′₂ → X–H′ + HH′ (X is the site's own atom), at the dangling bond that H168 leaves in a stack of Si₃N₄ on the polar faces of Al₀.₂₅Ga₀.₇₅N, and in stacks of the same bonding, by the channel's share of Al"], "model": "The clean cell has 292 atoms and is 11.5 × 11.5 Å in the plane. It repeats 12 Å of Al₀.₂₅Ga₀.₇₅N and 11 Å of amorphous Si₃N₄, with no vacuum. In the plane the Al₀.₂₅Ga₀.₇₅N has r²SCAN's lattice constant of GaN (a = 3.184 Å). About a quarter of each plane's cations are Al, at random, but its band edges are an ordered alloy's. The film is one small network of about 3.0 g/cm³, which stands in for the glass. 10% of its atoms are H, which its band edges and permittivity leave out. Interface 1 has ten Ga–N and three Al–N bonds to the film. Interface 2 has seven N–Si bonds to the film, with three threefold N atoms left unbonded to it. Both faces' bonding was chosen by counting electrons, to fill every bond and to offset the crystal's polarisation. In r²SCAN the highest filled level, which lies mostly on N in the film, is 0.5 eV over the channel's valence edge. The cell has one twofold N atom, five fourfold N atoms and one fivefold Si atom. The cell has the bonds of a model of Si₃N₄ on the polar faces of GaN. That is one of 48 networks that were annealed by switching bonds under a model of springs, with 21 H atoms on chosen sorts of site. The learned potential PET-MAD relaxed the lowest, and r²SCAN chose among eight for a low energy, a clean gap, a small field in the channel and a usual density. The cell was aged until 47 anneals and pushes with PET-MAD proposed nothing that r²SCAN put 0.01 eV lower. r²SCAN then relaxed its atoms and its period. A real interface has many local structures, and this is only one.", "method": "Plane-wave PAW DFT in our DFT code, with waves that fade out about a cutoff of 510 eV and end at 561, the one k-point (¼, ¼, ¼) and 0.01 eV of Gaussian smearing. A model of springs sketched routes for this step, with its possible partners and the sides from which they meet. PET-MAD and another learned potential followed those, and proposed 2 routes. The meta-GGA r²SCAN took a single point at each one's top, and relaxed the ends of each, with all atoms free in a fixed lattice. It ran a climbing-image nudged elastic band of five inner images on 1 of them. The screened hybrid HSE06 then relaxed that route's ends and band again. The values in the double range-separated hybrid HISS are single points on HSE06's structures. The values in r²SCAN+rVV10 and the GGA RPBE are single points on r²SCAN's structures. The periodic images of each stage's fitted dipole are removed by this study's own model of layered dielectrics. Every functional's start, top and end were solved with a search for lower electronic states. This is one step at one site of one model, and another mechanism can be lower. The energies have no vibrations, tunnelling or temperature.", "known_errors": "Against 10 measured activation energies of H₂'s reaction with dangling bonds and of the H's loss, with zero-point terms, HSE06 was 0.35 eV off on average (16% of their size). That missed our marks, but beat predicting no change between like cases. The others' mean misses were: HISS 0.36 eV (17%), r²SCAN 0.39 eV (18%). At the Si and Ge of a channel, its barriers counted from H₂ in the gas were on average 0.33 eV too low (21%), and its energies to free an H atom 0.48 eV too high (18%). Some of the measured barriers count from H₂ dissolved in the oxide, which could move that first error by 0.1 eV (6%) either way. Those are all in Si, SiGe, SiC or SiO₂, and no other material's, passivant's or step's energy was checked. In 162 cases drawn at random, a wider search from another seed found a top over 0.1 eV lower in r²SCAN for 11, by up to 1.05 eV (65% of its barrier). In 124 cases, VASP's r²SCAN barrier on the same structures differed by 0.01 eV on average (0.9%).", "conventions": "The reaction energy is the end's less the start's. Each is this route's own local minimum, with the reactants or the products side by side, and their lowest form can lie well under it. Atoms keep their numbers in the clean stack, but for added ones and the site's own H, which follow those, and z runs across the layers. Each near atom is given in one periodic image, so a bond may cross the cell's edge. An IAO charge is an atom's charge in our DFT code's intrinsic atomic orbitals.", "bonds_in_HSE06": {"broken": ["Si167–H293", "H294–H295"], "formed": ["Si167–H294", "H293–H295"]}, "barrier_eV": {"HSE06": 1.79, "HISS": 2.0, "r²SCAN": 1.74, "r²SCAN+rVV10": 1.72, "RPBE": 1.62}, "reverse_barrier_eV": {"HSE06": 2.46, "HISS": 2.66, "r²SCAN": 2.44, "r²SCAN+rVV10": 2.43, "RPBE": 2.33}, "reaction_energy_eV": {"HSE06": -0.67, "HISS": -0.67, "r²SCAN": -0.7, "r²SCAN+rVV10": -0.71, "RPBE": -0.71}, "eV over the neutral passivated site alone and H₂ in the gas": {"start": {"HSE06": 0.88, "HISS": 0.81, "r²SCAN": 0.83, "r²SCAN+rVV10": 0.72, "RPBE": 1.22}, "top": {"HSE06": 2.67, "HISS": 2.81, "r²SCAN": 2.57, "r²SCAN+rVV10": 2.45, "RPBE": 2.84}, "end": {"HSE06": 0.21, "HISS": 0.15, "r²SCAN": 0.14, "r²SCAN+rVV10": 0.01, "RPBE": 0.51}}, "agreement_of_the_functionals": {"spread_of_the_barrier": "0.38 eV, or 21% of HSE06's barrier", "all_give_the_reaction_energy_one_sign": true}, "paths": {"HSE06": {"distance_along_it_angstrom": [0.0, 1.25, 2.33, 3.9, 5.51, 6.57, 7.62], "uncorrected_energy_eV": [0.0, 0.37, 1.79, -0.24, -0.67, -0.67, -0.67], "lengths_angstrom": {"Si167–H293": [1.46, 1.48, 1.71, 2.73, 3.31, 3.75, 3.32], "Si167–H294": [3.29, 2.51, 1.74, 1.47, 1.47, 1.47, 1.47], "H293–H295": [1.55, 1.59, 1.05, 0.75, 0.75, 0.75, 0.75], "H294–H295": [0.74, 0.74, 1.05, 1.78, 2.48, 2.36, 2.53]}}, "r²SCAN": {"distance_along_it_angstrom": [0.0, 0.82, 1.43, 2.36, 3.46, 4.45, 5.66], "uncorrected_energy_eV": [0.0, 0.16, 0.49, 1.74, 0.14, -0.46, -0.7], "lengths_angstrom": {"Si167–H293": [1.46, 1.47, 1.49, 1.71, 2.49, 2.94, 3.31], "Si167–H294": [3.28, 2.84, 2.4, 1.74, 1.49, 1.47, 1.47], "H293–H295": [1.54, 1.56, 1.57, 1.05, 0.75, 0.74, 0.75], "H294–H295": [0.74, 0.74, 0.74, 1.05, 1.67, 1.91, 2.54]}}}, "hydrogen's_vibrations_in_r²SCAN": {"moving_atoms_with_all_others_held": ["H293", "H294", "H295"], "harmonic_modes_per_cm": {"start": [315, 458, 522, 631, 698, 843, 1021, 2288, 4324], "top": ["1326i", 614, 694, 793, 1122, 1308, 1589, 1921, 1998], "end": [309, 380, 470, 511, 568, 805, 937, 2222, 4337]}, "zero_point_energy_to_add_eV": {"barrier": {"H": -0.066, "D": -0.047}, "reverse_barrier": {"H": -0.031, "D": -0.022}, "reaction_energy": {"H": -0.035, "D": -0.025}}}, "rates": {"about": "Estimates as (kT/h) exp(−barrier/kT), with any zero-point term above, and with no entropy or tunnelling. They are for atoms that already lie as at that end, so the supply of a reactant isn't in them. A barrier under 0.15 eV has none, nor has a path with no top between its ends, or an end that is held or that lies over a dip. The isotope ratio is from the harmonic partition functions of the modes above. An error of 0.1 eV is a factor of 18 at 125 °C, and of 6 at 400 °C.", "forward at 125 °C": {"log10_per_second": {"HSE06": -8.9, "HISS": -11.6, "r²SCAN": -8.3, "r²SCAN+rVV10": -8.0, "RPBE": -6.8}, "spread_in_decades": 4.8, "rate_over_that_with_D_for_every_moving_H": 2.8}, "forward at 400 °C": {"log10_per_second": {"HSE06": 0.2, "HISS": -1.3, "r²SCAN": 0.6, "r²SCAN+rVV10": 0.8, "RPBE": 1.5}, "spread_in_decades": 2.8, "rate_over_that_with_D_for_every_moving_H": 2.3}, "reverse at 125 °C": {"log10_per_second": {"HSE06": -17.8, "HISS": -20.4, "r²SCAN": -17.6, "r²SCAN+rVV10": -17.4, "RPBE": -16.2}, "spread_in_decades": 4.2, "rate_over_that_with_D_for_every_moving_H": 2.3}, "reverse at 400 °C": {"log10_per_second": {"HSE06": -5.0, "HISS": -6.5, "r²SCAN": -4.9, "r²SCAN+rVV10": -4.8, "RPBE": -4.1}, "spread_in_decades": 2.4, "rate_over_that_with_D_for_every_moving_H": 2.1}}, "electrons_in_HSE06": {"gap of Al₀.₂₅Ga₀.₇₅N, eV": 3.72, "start": {"iao_charges": {"H293": -0.18, "H294": -0.01, "H295": -0.01, "Si167": 1.29}}, "top": {"iao_charges": {"H293": -0.14, "H294": -0.2, "H295": 0.12, "Si167": 1.34}, "localised orbitals over the valence edge of Al₀.₂₅Ga₀.₇₅N": [{"eV": 0.78, "spin": "both", "filling": 1.0, "largest_shares": {"N5": 0.28, "H294": 0.1, "H293": 0.1, "N248": 0.07}}]}, "end": {"iao_charges": {"H293": 0.02, "H294": -0.17, "H295": -0.02, "Si167": 1.28}}}, "ends_in_HSE06": {"start": [{"atom": "H293", "bonds_angstrom": {"Si167": 1.459}}, {"atom": "H294", "bonds_angstrom": {"H295": 0.744}}, {"atom": "H295", "bonds_angstrom": {"H294": 0.744}}, {"atom": "Si167", "bonds_angstrom": {"H293": 1.459, "N259": 1.739, "N8": 1.753, "N248": 1.81}, "bond_angles_degrees": [103.6, 104.3, 110.5, 111.6, 112.2, 113.9]}], "end": [{"atom": "H293", "bonds_angstrom": {"H295": 0.747}}, {"atom": "H294", "bonds_angstrom": {"Si167": 1.473}}, {"atom": "H295", "bonds_angstrom": {"H293": 0.747}}, {"atom": "Si167", "bonds_angstrom": {"H294": 1.473, "N259": 1.754, "N8": 1.758, "N248": 1.806}, "bond_angles_degrees": [103.7, 105.7, 109.5, 110.7, 112.1, 115.0]}]}, "near_atoms_in_HSE06_angstrom": {"start": {"H295": [0.59, 0.93, -0.05], "H294": [1.03, 1.51, 0.1], "H293": [-0.23, -0.38, -0.07], "Si167": [0.27, -1.68, 0.36], "H163": [-0.5, 1.5, 1.27], "N8": [0.33, -1.57, 2.11], "N273": [-0.04, -1.47, -2.43], "N11": [-0.53, 1.45, 2.29], "N271": [-0.55, 1.56, -2.36], "N248": [1.87, -2.03, -0.41], "N259": [-0.95, -2.79, -0.19], "H174": [2.51, 0.88, 1.25], "Al23": [-1.0, -0.33, 2.8], "Si227": [-1.18, -0.09, -2.79], "N252": [2.06, 0.52, -2.33], "N13": [2.55, 0.78, 2.26], "Si230": [3.28, 1.05, -1.14], "Si195": [-0.56, -3.02, -1.85], "Si189": [1.64, -2.31, -2.15], "N5": [-2.66, -0.79, 2.3], "N173": [2.89, 2.5, -0.34], "Ga27": [1.23, 2.04, 2.88], "N288": [-2.89, -0.51, -2.33], "N263": [0.1, 3.8, -0.22], "Si204": [1.85, 3.78, -0.72], "H161": [1.53, 3.71, 1.34], "Ga20": [-0.08, -3.41, 2.74], "N256": [-2.3, 3.51, -0.94], "H164": [-3.56, 2.3, 1.16], "N6": [-3.64, 2.31, 2.18], "N175": [-4.75, 0.99, -1.05]}, "top, those over 0.1 Å from the start": {"H295": [0.0, 0.0, 0.0], "H294": [1.04, 0.0, 0.12], "H293": [-0.95, -0.43, 0.07], "Si167": [0.31, -1.57, 0.29], "H163": [-0.49, 1.59, 1.23], "N273": [-0.03, -1.44, -2.32], "N248": [1.9, -2.12, -0.44], "N173": [2.76, 2.39, -0.29]}, "end, those over 0.1 Å from the start": {"H295": [-2.06, 1.15, -0.12], "H294": [0.05, -0.24, -0.06], "H293": [-2.21, 0.51, 0.23], "N173": [2.74, 2.37, -0.28]}}, "run_times": ["r²SCAN relaxation in our DFT code (292 atoms): 58 s on 16 vCPUs (AMD EPYC).", "r²SCAN single point with a search for lower states in our DFT code, 4 runs (292 to 294 atoms): 137 to 241 s each on 16 vCPUs (AMD EPYC, AMD EPYC 9755).", "sketches of the reaction's routes from a model of springs: 4 s on 2 vCPUs (AMD EPYC).", "searches for saddles and their ends with a learned potential, and not DFT (294 atoms): 23 s on one shared H100.", "r²SCAN single point in our DFT code, 2 runs (294 atoms): 44 to 56 s each on 16 vCPUs (AMD EPYC, Intel Xeon).", "r²SCAN relaxation of a reaction's end in our DFT code, 4 runs (294 atoms): 98 to 212 s each on 16 vCPUs (AMD EPYC, AMD EPYC 9755, Intel Xeon).", "search of the reaction's routes with the learned potential PET-MAD (294 atoms): 1,410 s on 16 vCPUs (AMD EPYC).", "r²SCAN elastic band in our DFT code (294 atoms): 1,212 s on 16 vCPUs (AMD EPYC).", "HSE06 relaxation in our DFT code (292 atoms): 342 s on 16 vCPUs (AMD EPYC).", "HSE06 single point with a search for lower states in our DFT code (292 atoms): 37 s on one H200.", "HSE06 relaxation of a reaction's end in our DFT code, 2 runs (294 atoms): 419 to 578 s each on 16 vCPUs (AMD EPYC 9755, Intel Xeon 6975P-C).", "HSE06 elastic band in our DFT code (294 atoms): 3,108 s on 32 vCPUs (AMD EPYC).", "HSE06 single point with a search for lower states in our DFT code, 3 runs (294 atoms): 579 to 784 s each on 32 vCPUs (AMD EPYC).", "HISS single point with a search for lower states in our DFT code, 3 runs (294 atoms): 693 to 2,026 s each on 32 vCPUs (AMD EPYC, Intel Xeon).", "HISS single point with a search for lower states in our DFT code (292 atoms): 59 s on one H200.", "RPBE single point with a search for lower states in our DFT code, 4 runs (292 to 294 atoms): 109 to 176 s each on 16 vCPUs (AMD EPYC, Intel Xeon 6975P-C).", "r²SCAN+rVV10 single point with a search for lower states in our DFT code, 4 runs (292 to 294 atoms): 175 to 286 s each on 16 vCPUs (Intel Xeon, Intel Xeon 6975P-C).", "r²SCAN displacements of hydrogen in our DFT code, 3 runs (294 atoms): 455 to 641 s each on 16 vCPUs (AMD EPYC, Intel Xeon 6975P-C)."]}